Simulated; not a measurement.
{"formula": "YAlO3", "space_group": "Cmcm", "property": "surface energy and band edges", "of": {"face": "(1 0 0)", "termination": "2 O, with Y at 0.10 Å beneath it as cut"}, "method": {"name": "r²SCAN on a slab, with HSE06 for the band edges that are marked so", "program": "dft", "known_error": "In our tests on ten faces, ionisation energies were on average 0.4 eV off in HSE06 and 0.8 in r²SCAN, and up to 1.1 and 1.7 too low (MgO), and seven faces' affinities 0.3 and 0.4 eV off on average, and up to 0.9 and 1.2; the surface energy is untested."}, "notes": ["The band edges are the crystal's own, and leave out the face's states in the gap.", "The cut breaks 12.0 Y–O (2.23 Å) bonds per nm², for the two new faces together.", "The slab is bare and stoichiometric. A learned potential (PET-OMat) chose its cut and starting positions, from which r²SCAN relaxed it, with its middle held. A reconstruction may have been missed.", "The remaining notes are on the crystal's structure and ground state.", "The gap in r²SCAN is typically 20 to 30% too narrow, by our tests."], "caution": "Some of these results are doubtful; see the notes after them.", "structure": {"cell": {"a": 11.502, "b": 6.621, "c": 10.081}, "sites": [["Y", "4a", 0, 0, 0], ["Y", "8e", 0.3309, 0, 0], ["Al", "4c", 0, 0.3917, 0.25], ["Al", "8g", 0.1353, 0.8013, 0.25], ["O", "4c", 0, 0.9286, 0.25], ["O", "8f", 0, 0.3135, 0.0836], ["O", "8g", 0.1293, 0.5346, 0.25], ["O", "16h", 0.1775, 0.156, 0.588]], "relaxed_in": "r²SCAN", "starting_structure": "a calculated one from the Materials Project", "slab": {"atoms": 90, "thickness_A": 17.3, "surface_cell": {"a": 6.62, "b": 10.08, "gamma": 90.0}}}, "values": {"surface_energy_J_per_m2": 1.14, "ionisation_energy_eV": 5.86, "electron_affinity_eV": 1.13, "ionisation_energy_hse06_eV": 6.57, "electron_affinity_hse06_eV": 0.83, "gap_at_face_eV": 4.29, "empty_surface_states_below_conduction_bottom_eV": 0.44, "tensile_surface_stress_averaged_over_directions_N_per_m": 1.0, "outer_atoms_move_out_from_slab_middle_A": {"O": -0.03}}, "ground_state": {"method": "r²SCAN", "program": "dft", "energy_above_hull_meV_per_atom": 76, "magnetic_order": "none"}, "notes_on_the_results": {"notes": ["The surface stress isn't converged with thickness: a thinner slab gives 0.7 N/m.", "The remaining notes are on the crystal's structure and ground state.", "The crystal lies 76 meV per atom above another structure of this formula, one from the Materials Project in space group Pnma."]}, "run_times": {"this_property": ["The learned potential PET-OMat, first guess at the structure, which DFT may not use (30 atoms): 13 s on 4 vCPUs (AMD EPYC).", "The learned potential PET-OMat, screening and relaxations of candidate slabs, 4 runs: from 3.5 min (at most 128 atoms, 1 face) to 18 min (at most 128 atoms, 13 faces) on 16 vCPUs, summing to 30 min.", "r²SCAN relaxation in a fixed cell, 6 runs (cell with vacuum): from 30 s (90 atoms, 6 k-points, 6 steps) to 2.4 min (180 atoms, 4 k-points, 8 steps) on 16 vCPUs (Intel Xeon), summing to 6.4 min.", "r²SCAN single point, 8 runs (cell with vacuum): from 16 s (60 atoms, 4 k-points) to 65 s (180 atoms, 4 k-points) on 16 vCPUs (Intel Xeon), summing to 4.8 min.", "r²SCAN single point, 4 runs: from 29 s (30 atoms, 32 k-points) to 48 s (60 atoms, 4 k-points, cell with vacuum) on 4 vCPUs (Intel Xeon), summing to 2.5 min.", "r²SCAN single point with band energies, 3 runs (cell with vacuum): from 81 s (90 atoms, 8 k-points, bands at 14 k-points) to 3.6 min (180 atoms, 4 k-points, bands at 12 k-points) on 16 vCPUs (Intel Xeon), summing to 6.8 min.", "r²SCAN single point with band energies, 2 runs (30 atoms, bands at 1 k-point): 18 s (18 k-points) and 22 s (24 k-points) on 4 vCPUs (Intel Xeon).", "HSE06 single point with band energies (30 atoms, 18 k-points, bands at 1 k-point): 22 s on 16 vCPUs (Intel Xeon).", "HSE06 single point, 3 runs (4 k-points, cell with vacuum): from 62 s (60 atoms) to 4.9 min (120 atoms) on 16 vCPUs (Intel Xeon), summing to 7.6 min.", "Together these used 15 vCPU-hours.", "These runs were for 3 cuts of its faces together."]}}